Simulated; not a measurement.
{"formula": "CaCo3Si2", "space_group": "P6/mmm", "property": "optical response and colour of a metal", "method": {"name": "r²SCAN", "program": "dft", "known_error": "In our tests on 21 metals, its reflectance near 633 nm missed the measured one by 4 percentage points in the median, but by 19 to 28 in copper, TiN and AuAl₂, and in an earlier test by 38 in VN."}, "notes": ["The spectrum is that of independent particles, without local fields or spin–orbit coupling. The free electrons' damping isn't calculated, but taken as 0.1 eV. The transitions between bands are smeared by 0.1 eV, and their lifetimes, which would smooth peaks and dips, are left out.", "A reflectance is a flat surface's at normal incidence, and the colour is that of its mirror reflection in daylight. They and ε are means over polarisations. The film is free-standing and has that mean ε, and the sunlight is AM1.5G. The sphere is far smaller than the wavelength, and a value for a range is a mean over photon energy.", "These are the figures of the magnetic order that is given, and can change much with that order. The plasma energy and colour can be far off if the moments are false. Its magnetic order, with its orbitals, has less symmetry than the structure, and so adds to any difference between polarisations. Domains, or warmth, would average that part out.", "The lowest plasmon is taken as the first energy at which ε₁ rises through zero with an ε₂ under 2, or under 5 if that zero is sharp. The strongest peak of energy loss can lie far higher. Over 8 eV ε₁ often grazes zero, so the plasmon can be many eV wide, and another zero could have counted. Its energy hasn't been tested against measurement.", "The remaining notes are on the crystal's structure and ground state.", "r²SCAN puts the magnetic metals Cr, Fe and Co too low in energy beside many of their compounds, so one that has been made can seem unstable, most of all where that element is among its competing phases.", "r²SCAN can give a metal moments that are too large, or that the real one lacks, and can choose the wrong order."], "caution": "The crystal's structure or ground state is in some doubt; see the notes after the results.", "structure": {"cell": {"a": 5.172, "c": 3.512}, "sites": [["Ca", "1a", 0, 0, 0], ["Co", "3g", 0.5, 0, 0.5], ["Si", "2c", "1/3", "2/3", 0]], "relaxed_in": "r²SCAN", "starting_structure": "a calculated one from the Alexandria database"}, "values": {"unscreened_plasma_energy_of_free_electrons_eV": 4.02, "polarisation_of_plasmon_and_onset": "along c", "lowest_plasmon_eV": 18.27, "interband_onset_eV": null, "reflectance_percent": {"450 nm": 41, "550 nm": 52, "633 nm": 56, "650 nm": 58}, "permittivity_at_633_nm": {"ε1": -5.2, "ε2": 13}, "interband_ε2": {"0.5 eV": 80, "0.75 eV": 50, "1 eV": 35, "1.25 eV": 22, "1.5 eV": 17, "2 eV": 12, "3 eV": 6.3, "5 eV": 8.0}, "plasmonic_quality_−ε1/ε2_at_633_nm": 0.42, "colour_CIELAB": {"L*": 77, "a*": -1, "b*": 11, "C*": 11}, "sunlight_absorbed_by_an_opaque_piece_percent": 41, "daylight_through_a_10_nm_film_percent": 37, "width_of_hyperbolic_range_eV": null, "absorption_of_a_small_sphere_in_water_um2_per_um3": {"400 to 700 nm": 24, "700 to 1350 nm": 5.5}, "mean_interband_ε2_from_800_to_2500_nm": 36}, "ground_state": {"method": "r²SCAN", "program": "dft", "energy_above_hull_meV_per_atom": 86, "magnetic_order": "antiferromagnetic"}, "notes_on_the_results": {"notes": ["The free electrons' plasma energy is 4.02 eV (2.6 across c and 5.9 along c). The plasmon is given for light polarised along c, where the crystal conducts best. That polarisation's ε₁ first rises through zero at 3.43 eV, but with an ε₂ of 7.4 that is too damped to count as a plasmon. The lowest zero that is sharp, or has little loss, is the plasmon at 18.27 eV.", "Up to 8 eV, the mean ε₂ of the transitions between bands has a local peak of 9.1 at 4.8 eV. For light polarised along c, the ε₂ of the transitions between bands is already over 1 at 0.3 eV, the lowest energy that is looked at, so no onset is given. A clear window, in which it stays under 1 just above the plasmon, is looked for only where the plasmon lies under 5 eV.", "At 633 nm, by axis, ε is −2.8 + 13i across c and −10 + 12i along c. Depending on the polarisation, the reflectance runs from 49 to 66%, a contrast of 17 points.", "The absorption of a small sphere of it in water has no strong, clear peak between 0.5 and 5 eV, but rises to 53 μm² per μm³ by 5 eV. The sphere's plasmon needs ε₁ near −3.5 and a small ε₂.", "From 4.55 eV to 7.74 eV, ε₁ is negative for one polarisation and positive for another, and that is the widest of several such stretches. But to count as hyperbolic it has to be larger in size than ε₂ in both, and no such range is 0.05 eV wide. Within that stretch it comes nearest at 5.52 eV, where ε is 2.4 + 6.6i across c and −2.8 + 5.6i along c.", "The order of its spins splits polarisations that the structure makes alike, so its contrast between polarisations and any hyperbolic range may owe something to that order, and aren't given as values.", "The remaining notes are on the crystal's structure and ground state.", "In its magnetic order, a distortion strains the crystal by up to 0.9%, which is averaged out in the structure that is given."]}, "run_times": {"this_property": ["r²SCAN single point with independent-particle optics (12 atoms, 700 k-points, 161 bands, k·p interpolation between the k-points, spin-polarised): 2.8 min on 16 vCPUs (AMD EPYC)."]}}